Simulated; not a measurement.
{"formula": "Y2MgVO6", "space_group": "C2/m", "property": "altermagnetism and spin splitting", "method": {"name": "r²SCAN+U (U = 1 eV on V)", "program": "dft", "known_error": "Its classing of a given order agreed with a second analysis for all 137 antiferromagnets in our tests, so it is as sure as the calculated order and structure."}, "notes": ["The remaining notes are on the crystal's structure and ground state.", "r²SCAN+U can choose the wrong magnetic order, or give one to a crystal that really has none.", "A U can give moments to a compound with one d electron that really has none, as it does the metal SrVO₃, and VO₂, whose ions really pair."], "values": {"is_altermagnet": false, "largest_spin_moment_within_a_sphere_μB": 0.78}, "structure": {"cell": {"a": 9.347, "b": 5.411, "c": 5.407, "beta": 125.19}, "sites": [["Y", "4i", 0.2503, 0, 0.7779], ["Mg", "2a", 0, 0, 0], ["V", "2d", 0, 0.5, 0.5], ["O", "4i", 0.2658, 0, 0.3783], ["O", "8j", 0.065, 0.2533, 0.8106]], "relaxed_in": "r²SCAN+U (U = 1 eV on V)", "starting_structure": "a calculated one from the Alexandria database"}, "ground_state": {"method": "r²SCAN+U", "program": "dft", "energy_above_hull_meV_per_atom": 58, "magnetic_order": "antiferromagnetic"}, "notes_on_the_results": {"notes": ["In the calculated order, spins are opposed in 2/3 of the V–V pairs at 5.41 Å and in none at 7.65 Å. The real crystal's pattern can be another.", "It isn't an altermagnet, since a translation takes one spin's atoms to the other's, which makes the two spins' bands the same at every k-point. None of the orders that were searched is one."]}}